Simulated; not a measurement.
{"step": "SiHOC(CH3)(CHC(CH3)(O))* → SiOC(CH3)(CHC(CH3)(O))* + H*", "face": "Mo(111)", "about": "Part of a network of reactions for the thermal atomic layer deposition of Mo on itself. The slab was cut from the crystal at rev-vdW-DF2's lattice (a = 3.149 Å), and is 9.7 Å thick, with its lowest 50% of atoms held. In rev-vdW-DF2 its surface energy is 8% above that of the lowest face that was tried, (110). In rev-vdW-DF2's tests of this slab with Cl, CO and an adatom, a finer k-mesh than the energies' moved an energy of adsorption by up to 0.03 eV (1.5%), a wider cell (where the site was the same) by 0.010 eV (0.6%), and more held layers by 0.06 eV (3.7%), where the percentages are of those energies' mean size.", "method": "Plane-wave PAW DFT in our DFT code. rev-vdW-DF2 made the structures and vibrations, from starts that learned potentials proposed, and r²SCAN+rVV10, optB88-vdW and RPBE are single points on those structures. optB88-vdW is close kin to rev-vdW-DF2, so their agreement shows little, and RPBE has no dispersion, so it binds large fragments too weakly. A star marks what is adsorbed. Each fragment is alone in its cell on a clean face, where a film that grows is crowded and rough. Energies are electronic, with no zero-point energy unless they say so. The slab is Mo84, with its lowest 42 atoms held, in a cell of 1.20 nm² by 27.5 Å, with a dipole correction. Its k-mesh is 2×2 shifted for structures and 3×3 shifted for energies, which are extrapolated from a Gaussian smearing of 0.2 eV. Each energy had a search for lower electronic states. rev-vdW-DF2's also tested for a magnet, and the other methods have spin only where it found one. Wavenumbers are with the slab held still, so by the reduced mass the stretch of a bond to one of its atoms is too low, by up to about half where that atom is much the lighter. Reactants and products are each at their lowest found, and apart, from runs that aren't among those timed here. Atoms count as bonded within 1.22 times the sum of their covalent radii plus 0.1 Å, and hollows of different stacking aren't told apart.", "search": "The learned potential PET-MAD began 18 scans and 40 guesses with the bonds half made, and refined the lowest, which it also tried at 24 other places. Another learned potential climbed from 32 copies of the lowest tops. A second search began from a low pose of SiHOC(CH3)(CHC(CH3)(O))* that DFT had relaxed, and DFT also tried pulling that apart. DFT tried 4 of the lowest paths, and a lower one may exist. Moves between sites and conformers are taken to be faster than the step. One calculator jumped between all these structures, which is the likely cause of any warning on its trajectory's energy.", "known_errors": ["Against 15 barriers of small molecules on Ru, Rh, Ir and NiAl, derived from measurements (three are those of functionals that match molecular beams, one of them RPBE), the mean absolute error was 0.41 eV (46% of the mean size) in rev-vdW-DF2, 0.50 (55%) in r²SCAN+rVV10, 0.35 (39%) in optB88-vdW and 0.16 (18%) in RPBE. On average rev-vdW-DF2 put the 7 from the gas 0.56 eV (77%) too low, the 5 splittings on the surface 0.29 eV (31%) too low and the 3 recombinations 0.28 eV (22%) too high. In rev-vdW-DF2, 29 differences between them of over 0.2 eV (0.87 on average) were 58% off, and 86% had the right sign. So rev-vdW-DF2 missed our pass mark (0.2 eV and 25%, with differences under 50% off and 85% right in sign). RPBE met it. Trends between faces are barely tested. No measured case had a halogen, a precursor or a large ligand, or was on Mo or a silicide.", "A random 162 steps were searched again on PET-MAD alone, about three times as hard and from another seed. In rev-vdW-DF2 its top was over 0.1 eV lower (about 14% of a typical barrier) in 24, and that much higher in 11. Only 10 of the lower ones were converged saddles that lead to the products, and those were at most 0.5 eV lower.", "As a test of the program alone, VASP made r²SCAN+rVV10 single points on the same structures for 1099 steps of smaller fragments without spin. Its barriers differed from our DFT code's by a mean 0.004 eV (0.6% of their mean size), and by at most 0.03."], "outcome": "The top is a saddle that was converged on DFT's forces, with a negative curvature along its mode. DFT relaxations from its two sides gave the structures before and after it. Those could stop at 0.05 eV/Å, so either may be a shelf and no true minimum.", "top_above_the_reactants_eV": {"rev-vdW-DF2": 0.33, "r²SCAN+rVV10": 0.26, "optB88-vdW": 0.36, "RPBE": 0.33, "range": "0.10 eV, 31% of their mean size (0.10 eV without RPBE)"}, "reaction_energy_eV": {"rev-vdW-DF2": -0.24, "r²SCAN+rVV10": -0.25, "optB88-vdW": -0.24, "RPBE": -0.26, "range": "0.02 eV, 8% of their mean size (0.01 eV without RPBE)", "signs": "agree"}, "rates": {"about": "By transition-state theory, at kT/h over the highest in free energy of the top and the two sides, with no tunnelling, diffusion or count of equivalent paths. Where two fragments meet, a constant is per site, and is to be multiplied by both coverages. The adsorbate's atoms vibrate harmonically on a rigid slab, with imaginary modes and those under 50 cm⁻¹ raised to that, which understates the entropy of what is loosely bound.", "°C": [200, 300, 400], "forward": {"rev-vdW-DF2_zero_point_change_to_the_top_eV": -0.05, "rev-vdW-DF2_prefactor_over_the_top_at_300_°C_per_s": "1.7e+13", "log10_rate_constant_per_s": {"rev-vdW-DF2": [10.2, 10.8, 11.2], "r²SCAN+rVV10": [10.9, 11.4, 11.7], "optB88-vdW": [9.9, 10.5, 11.0], "RPBE": [10.1, 10.7, 11.1], "range": [1.0, 0.9, 0.7], "range_without_RPBE": [1.0, 0.9, 0.7]}}, "backward": {"rev-vdW-DF2_zero_point_change_to_the_top_eV": -0.01, "rev-vdW-DF2_prefactor_over_the_top_at_300_°C_per_s": "8.2e+12", "log10_rate_constant_per_s": {"rev-vdW-DF2": [7.0, 8.0, 8.8], "r²SCAN+rVV10": [7.6, 8.5, 9.2], "optB88-vdW": [6.6, 7.8, 8.5], "RPBE": [6.6, 7.8, 8.5], "range": [1.0, 0.7, 0.7], "range_without_RPBE": [1.0, 0.7, 0.7]}}}, "in_rev-vdW-DF2": {"apart": {"SiHOC(CH3)(CHC(CH3)(O))*": "C to 1 Mo (×3); O to 2 Mo; O to 1 Mo; Si to 7 Mo; H to 1 Mo", "SiOC(CH3)(CHC(CH3)(O))*": "C to 1 Mo (×3); O to 2 Mo; O to 1 Mo; Si to 7 Mo", "H*": "H to 2 Mo"}, "along_the_path": {"before": {"eV_against_the_top_on_the_structures_mesh": -0.07, "parting_Si15–H16_Å": 1.66, "bonded": "O to 1 Mo (×2); C to 2 Mo (×2); Si to 6 Mo; H to 1 Mo"}, "top": {"eV_against_the_top_on_the_structures_mesh": 0.0, "parting_Si15–H16_Å": 1.76, "bonded": "O to 1 Mo (×2); C to 2 Mo (×2); Si to 6 Mo; H to 1 Mo"}, "after": {"eV_against_the_top_on_the_structures_mesh": -0.38, "parting_Si15–H16_Å": 3.39, "bonded": "O to 1 Mo (×2); C to 2 Mo (×2); Si to 6 Mo; H to 2 Mo"}}, "at_the_top": {"bonds_to_the_slab_Å": {"O6–Mo(s)": [2.01], "C7–Mo(s)": [2.48, 2.63], "C9–Mo(s)": [2.27, 2.51], "O14–Mo(s)": [2.28], "Si15–Mo(s)": [2.48, 2.49, 2.68, 2.75, 2.92, 3.04], "H16–Mo(s)": [1.87]}, "own_bonds_Å": {"C1–C5": 1.5, "C5–O6": 1.31, "C5–C7": 1.41, "C7–C9": 1.5, "C9–C10": 1.52, "C9–O14": 1.45, "O14–Si15": 1.77, "Si15–H16": 1.76}, "bader_charge_e": -1.52, "bader_charges_e": {"C1": 0.01, "C5": 0.67, "O6": -1.14, "C7": -0.25, "C9": 0.13, "C10": 0.02, "O14": -1.26, "Si15": 0.69}, "work_function_eV": {"clean": 4.27, "with_it": 3.96}, "d_band_centre_of_the_bonded_atoms_when_clean_eV": -0.16, "largest_move_of_a_slab_atom_Å": 0.18, "wavenumbers_cm-1": "384i 82 93 125 143 151 158 198 214 235 253 269 305 342 367 421 438 465 556 580 645 720 802 901 934 973 975 993 1015 1067 1147 1150 1317 1332 1351 1373 1386 1406 1425 1436 1450 2835 2858 2887 2934 2954 3037 3059", "structure_Å": "C1 0.00 0.00 2.78; H2 0.33 1.04 2.79; H3 0.73 -0.62 2.21; H4 -0.02 -0.40 3.80; C5 -1.36 -0.17 2.18; O6 -1.77 -1.41 2.05; C7 -2.18 0.92 1.84; H8 -1.83 1.87 2.30; C9 -3.68 0.82 1.76; C10 -4.38 -0.09 2.76; H11 -5.47 -0.05 2.62; H12 -4.05 -1.12 2.64; H13 -4.17 0.25 3.79; O14 -4.27 2.14 1.89; Si15 -3.57 3.37 0.83; H16 -4.99 4.27 1.34; Mo(s) -1.92 -1.97 0.12; Mo(s) -2.74 0.55 -0.55; Mo(s) -1.12 2.57 0.10; Mo(s) -5.22 1.07 0.12; Mo(s) -3.63 3.02 -1.62; Mo(s) -6.19 3.52 -0.69; Mo(s) -1.92 5.00 -0.64; Mo(s) -4.52 5.52 0.04"}}, "run_times": ["a search for a fragment's poses with the learned potential PET-MAD (100 atoms): 1,046 s on 16 vCPUs (Intel Xeon).", "a search for a step's saddles with the learned potential PET-MAD, 2 runs (100 atoms): 649 to 929 s each on 16 vCPUs (AMD EPYC).", "rev-vdW-DF2 search for a saddle and its ends in our DFT code, with the learned potential PET-MAD choosing the steps, 4 runs (100 atoms): 2,047 to 5,155 s each on 16 vCPUs (Intel Xeon).", "rev-vdW-DF2 relaxation of a slab in our DFT code (84 atoms): 71 s on 16 vCPUs (Intel Xeon).", "rev-vdW-DF2 single point on a slab in our DFT code, with a search for lower electronic states, 3 runs (84 to 100 atoms): 73 to 595 s each on 16 vCPUs (AMD EPYC, Intel Xeon).", "r²SCAN+rVV10 single point on a slab in our DFT code, with a search for lower electronic states, 2 runs (84 to 100 atoms): 220 to 260 s each on 16 vCPUs (AMD EPYC).", "optB88-vdW single point on a slab in our DFT code, with a search for lower electronic states, 2 runs (84 to 100 atoms): 70 to 91 s each on 16 vCPUs (AMD EPYC).", "RPBE single point on a slab in our DFT code, with a search for lower electronic states, 2 runs (84 to 100 atoms): 80 to 164 s each on 16 vCPUs (AMD EPYC, Intel Xeon).", "searches for saddles and their ends with a learned potential, and not DFT (100 atoms): 25 s on one shared H100.", "rev-vdW-DF2 force constants of an adsorbate by finite differences in our DFT code, 3 runs (100 atoms): 1,022 to 2,017 s each on 16 vCPUs (AMD EPYC, Intel Xeon)."]}